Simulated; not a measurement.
{"formula": "Y2CuIn8", "space_group": "P4/mmm", "property": "Bader charges", "method": {"name": "r²SCAN, with Bader's analysis of the density", "program": "our DFT code", "known_error": "In our tests on over 100 crystals, our DFT code's and VASP's mean charges of an element differed by 0.01 e in the median, and by about 0.3 e at most, in perchlorates, where our DFT code's match a calculation with all the electrons."}, "notes": ["Sites are numbered by element in the order of the structure's list, and are given only where an element's atoms differ by 0.05 e or more.", "A Bader charge is not an oxidation state: in a salt it's usually smaller, and in an alloy it also counts how the atoms share the space.", "Our own script averages the atoms' charges, and gives any maximum of the density on a bond between two like atoms of a non-metal or metalloid to those atoms.", "Electrons between the atoms, as in an electride, count as an atom's unless the density has a maximum there."], "structure": {"cell": {"a": 4.658, "c": 11.991}, "sites": [["Y", "2g", 0, 0, 0.3123], ["Cu", "1a", 0, 0, 0], ["In", "2e", 0, 0.5, 0.5], ["In", "2h", 0.5, 0.5, 0.3073], ["In", "4i", 0, 0.5, 0.1234]], "relaxed_in": "r²SCAN", "starting_structure": "a calculated one from the Alexandria database"}, "values": {"mean_charges_e": {"Y": 1.47, "Cu": -0.34, "In": -0.33}, "charges_of_unlike_sites_e": {"In1": -0.51, "In2": -0.46, "In3": -0.17}, "mean_basin_volumes_Å3": {"Y": 17.2, "Cu": 16.1, "In": 26.2}}, "ground_state": {"method": "r²SCAN", "program": "our DFT code", "energy_above_hull_meV_per_atom": 19, "magnetic_order": "none"}, "run_times": {"this_property": ["Our DFT code, r²SCAN single point with Bader charges (11 atoms, 324 k-points): 26 s on 4 vCPUs (AMD EPYC)."]}}